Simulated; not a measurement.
{"formula": "La2Th", "space_group": "I4/mmm", "property": "plasma frequency and Fermi velocity", "method": {"name": "r²SCAN", "program": "The DFT code and BoltzTraP2 26.3.1", "known_error": "In our tests on 28 metals, its plasma frequencies missed the measured ones by 13% in the median and were mostly too high, most of all in the magnets Fe and FeSn, at 1.7 and 2.6 times the measured."}, "notes": ["BoltzTraP2 interpolated the bands from 456 irreducible k-points. The sums over the Fermi surface are at 300 K, without spin–orbit coupling. The plasma frequency is Drude's, unscreened. All electrons are taken to have one mean free path λ, which isn't calculated. Correlations that make electrons heavier are left out."], "structure": {"cell": {"a": 3.618, "c": 16.181}, "sites": [["La", "4e", 0, 0, 0.3477], ["Th", "2a", 0, 0, 0]], "relaxed_in": "r²SCAN", "starting_structure": "a calculated one from the Alexandria database"}, "values": {"plasma_frequency_eV": 4.48, "rms_fermi_velocity_1e5_m_per_s": 5.25, "resistivity_times_mean_free_path_1e-16_ohm_m2": 13.5, "lowest_plasma_frequency_eV": 4.24, "highest_plasma_frequency_eV": 4.6, "resistivity_times_mean_free_path_along_best_axis_1e-16_ohm_m2": 12.7, "resistivity_times_mean_free_path_along_worst_axis_1e-16_ohm_m2": 15.7}, "ground_state": {"method": "r²SCAN", "program": "dft", "energy_above_hull_meV_per_atom": 0, "magnetic_order": "none"}, "notes_on_the_results": {"notes": ["The plasma frequency is 4.60 eV in the ab plane and 4.24 along c, with a root mean square of 4.48. On their own k-mesh, these sums have 0.99 states per eV and atom at the Fermi level.", "The resistivity times λ is 12.7 × 10⁻¹⁶ Ω m² in the ab plane and 15.7 along c, with a harmonic mean of 13.5."]}, "run_times": {"this_property": ["r²SCAN single point with band energies, 5 runs (3 atoms, 512 k-points): from 12 s (bands at 72 k-points) to 29 s (bands at 320 k-points) on 4 vCPUs (Intel Xeon), summing to 1.8 min.", "BoltzTraP2, band interpolation and Boltzmann transport, 3 runs (3 atoms): from 5 s (5 bands, 72 irreducible k-points) to 7 s (6 bands, 456 irreducible k-points) on 4 vCPUs, summing to 17 s.", "Together these used 8.1 vCPU-minutes."]}}